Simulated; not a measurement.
{"material": "amorphous Si₆₇B₃₃ oxide", "nominal_atomic_percent": {"B": 11.64, "O": 64.73, "Si": 23.63}, "how_its_cells_were_made": "The learned potential PET-MAD-S 1.6 cooled 6 melts of about 102 atoms (starting temperature 4200 to 4500 K) at 120 K/ps, with its pressure corrected to DFT's, to 45% of their starting temperature, and then to 300 K in a few ps. VASP, in r²SCAN+rVV10 without spin, then relaxed each glass's atoms and volume at 0 K. Springs kept the hot anions from pairing. So fast a quench leaves more disorder than a real glass has, and the composition may really crystallise or unmix.", "caution": "Some of these results are doubtful; see the notes after them.", "cell": "Number 6 of 6. One cell's values scatter about the glass's.", "atoms_in_the_cell": {"B": 12, "O": 66, "Si": 24}, "structure": {"method": "A learned potential's quench, last relaxed in r²SCAN+rVV10 by our DFT code.", "cubic_cell_side_angstrom": 11.182, "positions_angstrom": {"B": [[7.34, 10.0, 7.39], [0.89, 2.88, 10.52], [2.59, 6.62, 10.84], [2.47, 5.39, 3.45], [0.02, 5.26, 8.76], [7.11, 2.04, 8.54], [9.13, 5.23, 7.65], [9.19, 5.09, 10.02], [10.37, 8.64, 7.66], [5.54, 6.75, 7.66], [8.24, 2.2, 1.72], [10.53, 3.24, 1.15]], "O": [[6.86, 5.13, 1.99], [5.03, 7.98, 7.91], [5.91, 4.53, 10.83], [5.97, 6.47, 6.41], [8.05, 1.12, 2.53], [0.61, 0.55, 5.84], [3.57, 2.48, 5.0], [3.78, 10.98, 5.18], [8.44, 11.14, 4.93], [8.47, 5.08, 8.85], [3.76, 6.0, 10.56], [1.9, 0.31, 3.48], [7.24, 2.73, 0.98], [8.42, 7.23, 2.23], [6.4, 3.99, 5.61], [9.56, 10.92, 10.52], [6.14, 7.12, 10.96], [1.07, 2.68, 4.36], [8.38, 2.46, 4.77], [7.47, 2.19, 7.24], [6.56, 9.64, 3.92], [10.46, 0.98, 3.63], [10.5, 5.12, 7.6], [3.54, 1.13, 9.74], [6.24, 9.39, 1.27], [10.55, 5.3, 9.98], [1.66, 6.02, 0.47], [7.42, 6.09, 4.32], [11.04, 7.67, 3.03], [10.89, 2.58, 11.16], [4.19, 1.37, 7.25], [9.79, 7.68, 8.15], [6.03, 10.4, 7.56], [5.87, 2.31, 9.03], [1.4, 5.21, 8.72], [11.05, 9.62, 7.15], [2.62, 4.5, 2.41], [8.46, 5.37, 6.51], [5.6, 5.82, 8.64], [1.02, 2.71, 9.17], [1.58, 0.15, 8.22], [8.06, 1.57, 9.41], [1.98, 9.05, 4.17], [1.95, 3.41, 0.04], [9.06, 8.75, 4.22], [7.65, 9.18, 6.35], [9.43, 2.86, 1.83], [2.33, 7.88, 10.39], [1.79, 3.41, 6.76], [10.26, 0.78, 8.1], [1.69, 8.82, 1.59], [2.28, 6.7, 3.19], [3.55, 3.54, 8.67], [11.01, 8.78, 10.83], [3.62, 9.93, 8.67], [8.3, 10.34, 8.28], [8.26, 8.67, 10.83], [4.15, 9.74, 2.91], [9.63, 9.5, 1.71], [5.9, 9.5, 9.93], [0.11, 4.25, 1.66], [5.75, 7.42, 2.81], [5.93, 1.42, 5.25], [8.58, 4.85, 0.02], [2.5, 4.92, 4.73], [1.93, 10.42, 10.68]], "Si": [[2.25, 3.39, 5.21], [5.33, 5.91, 10.24], [9.6, 9.47, 0.08], [2.66, 11.01, 9.36], [8.88, 1.15, 3.94], [9.06, 0.34, 9.1], [7.09, 6.48, 2.82], [1.41, 8.97, 0.0], [2.98, 10.32, 3.92], [4.32, 2.11, 8.68], [7.05, 5.47, 5.75], [7.88, 9.65, 4.83], [0.73, 1.1, 4.31], [1.43, 8.05, 3.0], [1.62, 4.56, 1.14], [4.37, 1.24, 5.66], [9.56, 8.27, 2.77], [5.63, 9.06, 2.74], [1.98, 3.74, 8.32], [7.16, 4.32, 0.63], [7.05, 2.51, 5.71], [0.28, 0.03, 7.32], [6.65, 8.66, 11.07], [5.12, 9.45, 8.52]]}}, "density": {"method": "The volume that VASP's r²SCAN+rVV10 gave after the learned potential's quench.", "known_error": "It was 4% from the measured density (root mean square) in 45 oxide glasses and dense films.", "g_per_cm3": 2.21}, "thermal_conductivity": {"method": "Calculated by the harmonic theory of Allen and Feldman, in r²SCAN+rVV10 without spin, by our plane-wave PAW DFT code. That relaxed the cell's atoms again at its volume, to 0.003 eV/Å, and found its force constants by perturbation theory, at 500 eV and Γ. They were interpolated to 4×4×4 wavevectors, with the long-ranged forces of the Born charges. A mode's diffusivity sums its couplings to the others by the heat flux, and we gave that sum's delta function a Gaussian's standard deviation of 1.6 meV, which is four spacings of the lower half of the modes. The modes have Bose–Einstein statistics, and the structure is frozen at every temperature. Anharmonicity, the long free paths of sound waves, any electrons' heat and a film's interfaces are left out.", "known_error": "It usually reads low, and it failed its check on films. For about 55 bulk oxide glasses at room temperature, it gave a median 0.8 of the measured value, and 0.65 to 1.1 for eight in ten. About a quarter of those were measured as diffusivities, which we multiplied by our own heat capacities. For 19 oxide and nitride films the median was 0.8 too, but that range was 0.5 to 1.6, and it predicted the changes between one laboratory's films no better than assuming none. In–Zn and In–Ga–Zn oxides read 0.45 to 0.75, and no oxide of Hf or Zr could be checked. Other temperatures are nearly unchecked, and the cold values can be much lower still, as Si₃N₄'s was at 100 K.", "at_300_k_w_per_m_k": 0.808, "along_x_y_and_z_at_300_k_w_per_m_k": [0.882, 0.685, 0.858], "by_temperature_w_per_m_k": {"100 K": 0.403, "150 K": 0.557, "200 K": 0.667, "250 K": 0.747, "300 K": 0.808, "400 K": 0.894, "500 K": 0.95, "600 K": 0.988}}, "dielectric_response": {"method": "Perturbation theory in r²SCAN+rVV10 by our DFT code, on a shifted 2×2×2 mesh, with the ions' part from the harmonic modes at Γ. One soft mode can dominate that part in a cell.", "known_error": "These weren't themselves checked against measurements. In 356 oxide cells both constants were a median 2% above those of a method in VASP, whose static constant erred by about 25% against measured oxides. That one was 1.6 to 1.8 times too high for five of nine films with much La or Zr, and only 0.4 to 0.6 of the four highest measured constants, those of Nb₂O₅, SrTa₂O₆, LaLuO₃ and a bismuth borate.", "electronic_dielectric_constant": 2.19, "static_dielectric_constant": 3.82, "mean_born_charges_e": {"B": 2.12, "O": -1.57, "Si": 3.27}}, "notes_on_the_results": {"caution": ["In this cell, as last relaxed in r²SCAN+rVV10 by our DFT code, boron has only two neighbours within 2 Å at 1 of 12 sites. The learned potential's fast quench often leaves such atoms, which a real glass needn't have. In r²SCAN+rVV10, cells with them typically have a harmonic mode at 1,800 to 2,100 cm⁻¹, which cells without them lack."]}, "run_times": ["r²SCAN+rVV10 relaxation, perturbation theory with a field and Allen–Feldman sums in our DFT code (102 atoms): 442 s on 16 vCPUs (AMD EPYC)."]}